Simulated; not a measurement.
{"formula": "Nb4CoP", "space_group": "P4/mcc", "property": "phonon-limited electrical resistivity", "method": {"name": "Harmonic phonons and their coupling to the electrons by linear response in r²SCAN, without spin–orbit coupling, and then the Boltzmann equation, whose result our own script scales to the converged plasma energy", "program": "dft", "known_error": "In our tests it gave 0.35 to 1.6 times the measured resistivities of 37 compounds, and typically 0.85 times."}, "notes": ["The mesh of phonons stands for a supercell 12 Å wide. The electrons' smearing of 0.4 eV, with which the phonons were calculated, can hide a weak charge-density wave. For the sums over the Fermi surface, the phonons and their coupling were interpolated onto a much denser mesh.", "The resistivity that is given without an axis is the inverse of the conductivity's mean over directions, the mean free path is a mean too, and the plasma energy a root mean square.", "In our tests on 20 superconductors, λ in r²SCAN was typically 1.5 times the value inferred from experiment.", "The remaining notes are on the crystal's structure and ground state.", "r²SCAN puts the magnetic metals Cr, Fe and Co too low in energy beside many of their compounds, so one that has been made can seem unstable, most of all where that element is among its competing phases."], "caution": "Some of these results are doubtful; see the notes after them.", "values": {"resistivity_300K_microohm_cm": 110, "resistivity_by_axis_300K_microohm_cm": {"a": 130, "c": 97}, "resistivity_rise_300K_percent_per_K": 0.37, "resistivity_77K_microohm_cm": 15, "resistivity_of_8nm_wire_along_best_of_three_axes_300K_microohm_cm": 110, "current_weighted_mean_free_path_300K_nm": 2.1, "drude_lifetime_300K_fs": 7.6, "electronic_thermal_conductivity_by_wiedemann_franz_300K_W_per_m_K": 6.4, "plasma_energy_eV": 2.4, "plasma_energy_by_axis_eV": {"a": 2.3, "c": 2.5}, "root_mean_square_fermi_speed_1e6_m_per_s": 0.21, "states_of_both_spins_at_fermi_level_per_eV_per_atom": 0.73, "electron_phonon_coupling_lambda": 0.56, "transport_electron_phonon_coupling": 0.57, "phonon_energy_below_which_half_of_the_transport_coupling_lies_meV": 19, "phonon_energy_below_which_half_of_the_resistivity_at_77K_lies_meV": 18}, "structure": {"cell": {"a": 6.122, "c": 4.998}, "sites": [["Nb", "8m", 0.1576, 0.3339, 0], ["Co", "2a", 0, 0, 0.25], ["P", "2c", 0.5, 0.5, 0.25]], "relaxed_in": "r²SCAN", "starting_structure": "a measured one from the Crystallography Open Database"}, "ground_state": {"method": "r²SCAN", "program": "dft", "energy_above_hull_meV_per_atom": 74, "magnetic_order": "none"}, "notes_on_the_results": {"notes": ["In μΩ cm, the resistivity is 1207 times the transport coupling, λ_tr, over the square of the plasma energy in eV, times 0.94 for how fully 300 K excites the phonons, and times 0.99 for the rest: the current favours the states that scatter least, and the bands change within kT of the Fermi level. The rise with temperature and the value at 77 K are by Ziman's formula, which at 77 K lay 10 to 80% above the full Boltzmann equation in our tests.", "The mean free path is so short that a real crystal's resistivity would begin to saturate, below the value given. The wire is a square one along c, the best of three directions at right angles, whose walls scatter every electron diffusely. Wires in other directions may differ: in our two tests on cubic metals, they gave up to 7% more in NiAl, and about twice as much in ReO₃.", "The mean free path isn't scaled to the converged plasma energy, and its convergence with the mesh for the Fermi surface wasn't checked. With an eighth of the points on the mesh for the Fermi surface, the resistivity comes out within 1%, and the wire's differs by under 1%. The full mesh's density of states is within 3% of the converged one. The phonons' own mesh wasn't refined. At q = (0.5, 0, 0) and q = (0.5, 0, 0.5) in the reciprocal axes of the cell that is given, where a distortion would double the primitive cell, the phonons are merely interpolated, so an instability there could be missed."]}, "run_times": {"this_property": ["r²SCAN single point, 2 runs (12 atoms): 7 s (48 k-points) and 23 s (448 k-points) on 4 vCPUs (Intel Xeon).", "r²SCAN relaxation (12 atoms, 180 k-points, 2 steps): 7 s on 16 vCPUs (Intel Xeon).", "r²SCAN DFPT electron–phonon coupling with its ground state, Boltzmann resistivity and Eliashberg equations (12 atoms, 216 k-points, 8-point q-mesh, 4,096-point fine k- and q-mesh): 33 min on 60 vCPUs (Intel Xeon).", "Together these used 33 vCPU-hours."]}}